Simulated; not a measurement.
{"formula": "Cs2TlMoCl6", "space_group": "Fm-3m", "property": "Bader charges", "method": {"name": "r²SCAN+U+rVV10 (U = 2.7 eV on Mo), with Bader's analysis of the density", "program": "our DFT code", "known_error": "In our tests on over 100 crystals, our DFT code's and VASP's mean charges of an element differed by 0.01 e in the median, and by about 0.3 e at most, in perchlorates, where our DFT code's match a calculation with all the electrons."}, "notes": ["A Bader charge is not an oxidation state: in a salt it's usually smaller, and in an alloy it also counts how the atoms share the space.", "Our own script averages the atoms' charges, and gives any maximum of the density on a bond between two like atoms of a non-metal or metalloid to those atoms.", "The values leave out spin–orbit coupling.", "The remaining notes are on the crystal's structure and ground state.", "r²SCAN+U+rVV10 can choose the wrong magnetic order, or give one to a crystal that really has none."], "caution": "The crystal's structure or ground state is in some doubt; see the notes after the results.", "structure": {"cell": {"a": 10.876}, "sites": [["Cs", "8c", 0.25, 0.25, 0.25], ["Tl", "4a", 0, 0, 0], ["Mo", "4b", 0.5, 0.5, 0.5], ["Cl", "24e", 0.2735, 0, 0]], "relaxed_in": "r²SCAN+U+rVV10 (U = 2.7 eV on Mo)", "starting_structure": "a calculated one from the Alexandria database"}, "values": {"mean_charges_e": {"Cs": 0.9, "Tl": 0.77, "Mo": 1.74, "Cl": -0.72}, "mean_basin_volumes_Å3": {"Cs": 41.1, "Tl": 27.8, "Mo": 13.9, "Cl": 32.8}}, "ground_state": {"method": "r²SCAN+U+rVV10", "program": "our DFT code", "energy_above_hull_meV_per_atom": 9, "magnetic_order": "antiferromagnetic"}, "notes_on_the_results": {"notes": ["The remaining notes are on the crystal's structure and ground state.", "The gap in r²SCAN+U+rVV10 may be too narrow, but a U on Mo or W can also open a gap in a crystal that is really a metal."]}, "run_times": {"this_property": ["Our DFT code, r²SCAN+U+rVV10 single point with Bader charges (20 atoms, 64 k-points, spin-polarised): 40 s on 16 vCPUs (Intel Xeon)."]}}